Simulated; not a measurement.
{"formula": "In3AsSe6", "space_group": "P-1", "property": "infrared spectrum", "method": {"name": "r²SCAN+rVV10, from the harmonic vibrations at Γ and the Born charges, with the response to a field in r²SCAN", "program": "dft", "known_error": "In our tests of r²SCAN on 200 measured infrared and Raman lines of 41 crystals, half of the frequencies were within 1.6% and nine in ten within 7%, soft ones worst, but no intensity was compared with a measurement."}, "notes": ["By symmetry, the optical modes are 30Ag, seen in Raman spectra alone; and 27Au, seen in infrared spectra alone.", "Only a few kinds of bond are examined in naming a mode's motion, so it may also stretch others.", "The lines are at their harmonic, transverse frequencies. Stability away from Γ wasn't calculated. Intensities are areas, averaged over directions and for a mole of the formula as it's written. A relative one has the largest as 100, and is null where symmetry forbids the line. Only the main shares of the kinetic energy are given."], "caution": "Some of these results are doubtful; see the notes after them.", "structure": {"cell": {"a": 4.043, "b": 11.41, "c": 12.851, "alpha": 108.5, "beta": 92.4, "gamma": 102.27}, "sites": [["In", "2i", 0.0411, 0.1721, 0.1185], ["In", "2i", 0.2369, 0.6769, 0.2775], ["In", "2i", 0.347, 0.6409, 0.6429], ["As", "2i", 0.1261, 0.0899, 0.7663], ["Se", "2i", 0.0459, 0.192, 0.3383], ["Se", "2i", 0.2651, 0.5461, 0.4054], ["Se", "2i", 0.2572, 0.9506, 0.0939], ["Se", "2i", 0.2898, 0.3358, 0.8579], ["Se", "2i", 0.2704, 0.9144, 0.3806], ["Se", "2i", 0.3694, 0.6657, 0.8599]], "relaxed_in": "r²SCAN+rVV10", "starting_structure": "a calculated one from the Alexandria database"}, "values": {"infrared_active_lines": 27, "strongest_line_cm-1": 191, "its_intensity_km_per_mol": 294, "total_intensity_km_per_mol": 2542, "highest_polar_longitudinal_frequency_cm-1": 256, "lines": [{"frequency_cm-1": 19, "symmetry": "Ag", "relative_intensity": null, "raman_active": true, "kinetic_energy": "In 50%, Se 45%"}, {"frequency_cm-1": 26, "symmetry": "Ag", "relative_intensity": null, "raman_active": true, "kinetic_energy": "In 49%, Se 43%"}, {"frequency_cm-1": 30, "symmetry": "Au", "relative_intensity": 0, "raman_active": false, "kinetic_energy": "In 49%, Se 45%"}, {"frequency_cm-1": 31, "symmetry": "Ag", "relative_intensity": null, "raman_active": true, "kinetic_energy": "Se 46%, In 46%"}, {"frequency_cm-1": 38, "symmetry": "Au", "relative_intensity": 3, "raman_active": false, "kinetic_energy": "In 57%, Se 43%"}, {"frequency_cm-1": 42, "symmetry": "Ag", "relative_intensity": null, "raman_active": true, "kinetic_energy": "In 60%, Se 40%"}, {"frequency_cm-1": 50, "symmetry": "Au", "relative_intensity": 6, "raman_active": false, "kinetic_energy": "Se 50%, In 31%, As 19%"}, {"frequency_cm-1": 54, "symmetry": "Ag", "relative_intensity": null, "raman_active": true, "kinetic_energy": "Se 48%, In 38%"}, {"frequency_cm-1": 56, "symmetry": "Ag", "relative_intensity": null, "raman_active": true, "kinetic_energy": "Se 50%, In 39%"}, {"frequency_cm-1": 57, "symmetry": "Au", "relative_intensity": 8, "raman_active": false, "kinetic_energy": "Se 60%, In 38%"}, {"frequency_cm-1": 63, "symmetry": "Au", "relative_intensity": 8, "raman_active": false, "kinetic_energy": "Se 53%, In 45%"}, {"frequency_cm-1": 63, "symmetry": "Ag", "relative_intensity": null, "raman_active": true, "kinetic_energy": "In 61%, Se 38%"}, {"frequency_cm-1": 64, "symmetry": "Ag", "relative_intensity": null, "raman_active": true, "kinetic_energy": "Se 65%, In 31%"}, {"frequency_cm-1": 67, "symmetry": "Ag", "relative_intensity": null, "raman_active": true, "kinetic_energy": "Se 37%, In 36%, As 26%"}, {"frequency_cm-1": 74, "symmetry": "Au", "relative_intensity": 2, "raman_active": false, "kinetic_energy": "Se 51%, In 32%, As 17%"}, {"frequency_cm-1": 82, "symmetry": "Au", "relative_intensity": 0, "raman_active": false, "kinetic_energy": "Se 57%, In 31%"}, {"frequency_cm-1": 90, "symmetry": "Au", "relative_intensity": 2, "raman_active": false, "kinetic_energy": "Se 53%, In 37%"}, {"frequency_cm-1": 93, "symmetry": "Ag", "relative_intensity": null, "raman_active": true, "kinetic_energy": "Se 56%, In 34%"}, {"frequency_cm-1": 97, "symmetry": "Au", "relative_intensity": 18, "raman_active": false, "kinetic_energy": "Se 83%"}, {"frequency_cm-1": 99, "symmetry": "Ag", "relative_intensity": null, "raman_active": true, "kinetic_energy": "Se 76%, As 21%"}, {"frequency_cm-1": 102, "symmetry": "Ag", "relative_intensity": null, "raman_active": true, "kinetic_energy": "Se 75%, In 24%"}, {"frequency_cm-1": 104, "symmetry": "Au", "relative_intensity": 4, "raman_active": false, "kinetic_energy": "Se 65%, In 20%"}, {"frequency_cm-1": 105, "symmetry": "Ag", "relative_intensity": null, "raman_active": true, "kinetic_energy": "Se 80%"}, {"frequency_cm-1": 116, "symmetry": "Au", "relative_intensity": 44, "raman_active": false, "kinetic_energy": "Se 67%, In 31%"}, {"frequency_cm-1": 116, "symmetry": "Ag", "relative_intensity": null, "raman_active": true, "kinetic_energy": "Se 68%, In 27%"}, {"frequency_cm-1": 124, "symmetry": "Au", "relative_intensity": 3, "raman_active": false, "kinetic_energy": "Se 67%, As 17%, In 16%"}, {"frequency_cm-1": 127, "symmetry": "Ag", "relative_intensity": null, "raman_active": true, "kinetic_energy": "Se 73%, In 21%"}, {"frequency_cm-1": 135, "symmetry": "Au", "relative_intensity": 98, "raman_active": false, "kinetic_energy": "Se 63%, In 22%, As 15%"}, {"frequency_cm-1": 137, "symmetry": "Ag", "relative_intensity": null, "raman_active": true, "kinetic_energy": "Se 76%, In 22%"}, {"frequency_cm-1": 143, "symmetry": "Au", "relative_intensity": 96, "raman_active": false, "kinetic_energy": "Se 58%, In 37%", "motion": "stretches In–Se"}, {"frequency_cm-1": 145, "symmetry": "Ag", "relative_intensity": null, "raman_active": true, "kinetic_energy": "Se 55%, As 27%, In 18%"}, {"frequency_cm-1": 152, "symmetry": "Ag", "relative_intensity": null, "raman_active": true, "kinetic_energy": "Se 80%, In 16%", "motion": "stretches In–Se"}, {"frequency_cm-1": 153, "symmetry": "Au", "relative_intensity": 79, "raman_active": false, "kinetic_energy": "Se 64%, In 24%", "motion": "stretches In–Se"}, {"frequency_cm-1": 157, "symmetry": "Au", "relative_intensity": 29, "raman_active": false, "kinetic_energy": "Se 73%, In 26%", "motion": "stretches In–Se"}, {"frequency_cm-1": 158, "symmetry": "Ag", "relative_intensity": null, "raman_active": true, "kinetic_energy": "Se 57%, In 41%", "motion": "stretches In–Se"}, {"frequency_cm-1": 162, "symmetry": "Au", "relative_intensity": 40, "raman_active": false, "kinetic_energy": "Se 82%, In 17%", "motion": "stretches In–Se"}, {"frequency_cm-1": 163, "symmetry": "Au", "relative_intensity": 33, "raman_active": false, "kinetic_energy": "Se 78%, In 17%", "motion": "stretches In–Se"}, {"frequency_cm-1": 164, "symmetry": "Ag", "relative_intensity": null, "raman_active": true, "kinetic_energy": "Se 71%, In 19%", "motion": "stretches In–Se"}, {"frequency_cm-1": 169, "symmetry": "Ag", "relative_intensity": null, "raman_active": true, "kinetic_energy": "Se 70%, In 28%", "motion": "stretches In–Se"}, {"frequency_cm-1": 172, "symmetry": "Au", "relative_intensity": 34, "raman_active": false, "kinetic_energy": "Se 64%, In 36%", "motion": "stretches In–Se"}, {"frequency_cm-1": 174, "symmetry": "Ag", "relative_intensity": null, "raman_active": true, "kinetic_energy": "Se 60%, In 34%", "motion": "stretches In–Se"}, {"frequency_cm-1": 175, "symmetry": "Au", "relative_intensity": 48, "raman_active": false, "kinetic_energy": "Se 73%, In 26%", "motion": "stretches In–Se"}, {"frequency_cm-1": 176, "symmetry": "Ag", "relative_intensity": null, "raman_active": true, "kinetic_energy": "Se 70%, In 29%", "motion": "stretches In–Se"}, {"frequency_cm-1": 181, "symmetry": "Au", "relative_intensity": 50, "raman_active": false, "kinetic_energy": "Se 86%", "motion": "stretches In–Se"}, {"frequency_cm-1": 189, "symmetry": "Ag", "relative_intensity": null, "raman_active": true, "kinetic_energy": "Se 58%, In 40%", "motion": "stretches In–Se"}, {"frequency_cm-1": 191, "symmetry": "Au", "relative_intensity": 100, "raman_active": false, "kinetic_energy": "Se 56%, As 34%", "motion": "stretches As–Se"}, {"frequency_cm-1": 195, "symmetry": "Ag", "relative_intensity": null, "raman_active": true, "kinetic_energy": "Se 86%"}, {"frequency_cm-1": 195, "symmetry": "Au", "relative_intensity": 56, "raman_active": false, "kinetic_energy": "Se 50%, In 40%", "motion": "stretches In–Se"}, {"frequency_cm-1": 201, "symmetry": "Ag", "relative_intensity": null, "raman_active": true, "kinetic_energy": "Se 54%, In 41%", "motion": "stretches In–Se"}, {"frequency_cm-1": 207, "symmetry": "Ag", "relative_intensity": null, "raman_active": true, "kinetic_energy": "Se 66%, As 33%", "motion": "stretches As–Se"}, {"frequency_cm-1": 208, "symmetry": "Au", "relative_intensity": 24, "raman_active": false, "kinetic_energy": "Se 56%, In 35%", "motion": "stretches In–Se"}, {"frequency_cm-1": 217, "symmetry": "Au", "relative_intensity": 22, "raman_active": false, "kinetic_energy": "Se 51%, In 35%", "motion": "stretches In–Se"}, {"frequency_cm-1": 218, "symmetry": "Ag", "relative_intensity": null, "raman_active": true, "kinetic_energy": "Se 52%, In 30%, As 18%", "motion": "stretches In–Se"}, {"frequency_cm-1": 230, "symmetry": "Au", "relative_intensity": 35, "raman_active": false, "kinetic_energy": "Se 48%, In 41%", "motion": "stretches In–Se"}, {"frequency_cm-1": 247, "symmetry": "Ag", "relative_intensity": null, "raman_active": true, "kinetic_energy": "Se 58%, In 35%", "motion": "stretches In–Se"}, {"frequency_cm-1": 250, "symmetry": "Au", "relative_intensity": 22, "raman_active": false, "kinetic_energy": "Se 46%, As 43%", "motion": "stretches As–Se"}, {"frequency_cm-1": 256, "symmetry": "Ag", "relative_intensity": null, "raman_active": true, "kinetic_energy": "Se 47%, As 43%", "motion": "stretches As–Se"}]}, "ground_state": {"method": "r²SCAN+rVV10", "program": "dft", "energy_above_hull_meV_per_atom": 35, "magnetic_order": "none"}, "notes_on_the_results": {"notes": ["The second strongest line, at 135 cm⁻¹, is 98% as strong as the strongest, so a small error could make them change places.", "The Born charges, as means over directions and each element's atoms, are 3.20 for In, 3.37 for As and −2.16 for Se. A line's dipole needn't follow from the mean Born charges, since their principal values run from 0.75 to 4.59 for In, from 2.32 to 4.23 for As and from −3.40 to −0.54 for Se.", "The lowest vibration at Γ, at 19 cm⁻¹, is too near zero to tell whether the crystal would distort.", "The remaining notes are on the crystal's structure and ground state.", "The crystal's relaxation moved far from the starting structure.", "The crystal's strongest bonds, judged by their lengths, formed layers before its relaxation, and now form a three-dimensional network.", "At its size, the gap in r²SCAN+rVV10 is typically 20 to 40% too narrow, by our tests, and can be under half the real one."]}, "run_times": {"this_property": ["r²SCAN+rVV10 finite-difference Γ-point phonons with their ground state (20 atoms, 32 k-points): 8.1 min on 16 vCPUs (AMD EPYC).", "r²SCAN DFPT permittivity and Born charges with their ground state (20 atoms, 32 k-points, further k-points of its own for the field's response): 2.3 min on 16 vCPUs (AMD EPYC).", "Together these used 2.8 vCPU-hours."]}}